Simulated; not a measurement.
{"formula": "Zn2TeO5", "space_group": "C2/c", "property": "large polarons", "method": {"name": "r²SCAN, by Fröhlich's model and Feynman's solution of it, from the band masses, the Born charges and the vibrations at Γ", "program": "dft", "known_error": "In our tests on six simple semiconductors and halides, the electrons' coupling lay within 20% of the value that follows from measurements in five (listed by Devreese, arXiv:cond-mat/0004497) and was half of it in CuCl (whose measured phonon we took from memory), and holes, edges of d or f bands and compounds of Pb, Bi or Po weren't tested."}, "notes": ["Spin–orbit coupling is left out. Where an edge is made of the levels of Te, other than s levels, it can change that carrier's mass severalfold, and the other values change with the mass.", "Masses are in electron masses, at the polar phonons' energy from each band edge, and α is the Fröhlich coupling. The model leaves out short-range forces, which can trap a carrier whatever its α.", "Here k is in the reciprocal vectors of the cell that is given.", "The remaining notes are on the crystal's structure and ground state.", "The gap of an oxide of Zn, Cd, In or tetravalent Sn in r²SCAN is often half the real one."], "caution": "Some of these results are doubtful; see the notes after them.", "structure": {"cell": {"a": 10.284, "b": 5.198, "c": 7.172, "beta": 111.28}, "sites": [["Zn", "8f", 0.1408, 0.4835, 0.2378], ["Te", "4a", 0, 0, 0], ["O", "4e", 0, 0.8287, 0.25], ["O", "8f", 0.0823, 0.3157, 0.4611], ["O", "8f", 0.178, 0.1466, 0.1374]], "relaxed_in": "r²SCAN", "starting_structure": "a calculated one from the Alexandria database"}, "values": {"electron_frohlich_coupling": 1.45, "electron_polaron_binding_meV": 85, "electron_polaron_mass_m_e": 0.36, "hole_frohlich_coupling": null, "hole_polaron_binding_meV": null, "hole_polaron_mass_m_e": null, "mean_longitudinal_polar_phonon_meV": 58}, "ground_state": {"method": "r²SCAN", "program": "dft", "energy_above_hull_meV_per_atom": 20, "magnetic_order": "none"}, "notes_on_the_results": {"notes": ["ε∞ is 4.16 and ε₀ is 14.8, and 1/ε∞ − 1/ε₀, as a mean over directions, is 0.173. The longitudinal polar modes that screen most lie between 26 and 95 meV. One mean stands for them only roughly.", "Electrons, at Γ: the conductivity mass is 0.28, and α uses ⟨√m⟩² = 0.28. Summed over the polar modes, α is 1.45, and with a mean phonon of 58 meV the length √(ħ/2mω) is 15.4 Å. The polaron is bound by 85.2 meV, and its mass is 0.36.", "Holes, at the zone-boundary point k = (1, 0, 0): the conductivity mass is 3.0, and α uses ⟨√m⟩² = 5.2. Summed over the polar modes, α is 6.23, and with a mean phonon of 58 meV the length √(ħ/2mω) is 3.5 Å. The polaron is bound by 410 meV, and its mass is 650. With the band's anisotropy, the coupling is taken to add to the polaron's mass as α = 11.39 would in a round band. By direction and band, the masses run from about 0.96 to 31 or more, so one mass stands for them only roughly. The polaron's binding and mass are unsure, since so strongly coupled a carrier may well trap itself and hop, which a large polaron's model doesn't describe. None of these numbers for the holes counts as a value, since in r²SCAN another valley at a point near k = (1, 0.29, 0), or a flat stretch of the band, lies within 0.05 eV of their edge, and the model leaves that out."]}, "run_times": {"this_property": ["r²SCAN DFPT Γ-point phonons, permittivity and Born charges with their ground state (16 atoms, 100 k-points, further k-points of its own for the field's response): 2.5 min on 4 vCPUs (AMD EPYC 9R45).", "r²SCAN single point with band energies, 2 runs (16 atoms, 60 k-points, bands at 105 k-points): 9 s each on 16 vCPUs (AMD EPYC).", "r²SCAN single point with band energies, 2 runs (16 atoms, 60 k-points, bands at 15 k-points): 10 to 13 s each on 4 vCPUs (AMD EPYC).", "Together these used 17 vCPU-minutes."]}}